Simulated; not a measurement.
{"formula": "K2MgPuSe4", "space_group": "P2/m", "property": "Bader charges", "method": {"name": "r²SCAN+rVV10, with Bader's analysis of the density", "program": "our DFT code", "known_error": "In our tests on over 100 crystals, our DFT code's and VASP's mean charges of an element differed by 0.01 e in the median, and by about 0.3 e at most, in perchlorates, where our DFT code's match a calculation with all the electrons."}, "notes": ["Sites are numbered by element in the order of the structure's list, and are given only where an element's atoms differ by 0.05 e or more.", "A Bader charge is not an oxidation state: in a salt it's usually smaller, and in an alloy it also counts how the atoms share the space.", "Our own script averages the atoms' charges, and gives any maximum of the density on a bond between two like atoms of a non-metal or metalloid to those atoms.", "The values leave out spin–orbit coupling.", "The remaining notes are on the crystal's structure and ground state.", "A partly filled 5f shell has several states in r²SCAN, and a calculation can end in one that is up to 0.1 eV per atom above the lowest, with another gap and another ranking of the magnetic orders.", "r²SCAN puts the filled 5f levels of plutonium too high and the empty ones too low, so the real gap may be much wider than r²SCAN's.", "r²SCAN+rVV10 can choose the wrong magnetic order, or give one to a crystal that really has none."], "caution": "The crystal's structure or ground state is in some doubt; see the notes after the results.", "structure": {"cell": {"a": 7.002, "b": 4.175, "c": 7.911, "beta": 107.72}, "sites": [["K", "1a", 0, 0, 0], ["K", "1e", 0.5, 0.5, 0], ["Mg", "1f", 0, 0.5, 0.5], ["Pu", "1g", 0.5, 0, 0.5], ["Se", "2m", 0.2327, 0, 0.6996], ["Se", "2n", 0.2611, 0.5, 0.2955]], "relaxed_in": "r²SCAN+rVV10", "starting_structure": "a calculated one from the Alexandria database"}, "values": {"mean_charges_e": {"K": 0.79, "Mg": 1.69, "Pu": 1.85, "Se": -1.28}, "charges_of_unlike_sites_e": {"Se1": -1.32, "Se2": -1.24}, "mean_basin_volumes_Å3": {"K": 21.2, "Mg": 6.5, "Pu": 20.0, "Se": 37.9}}, "ground_state": {"method": "r²SCAN+rVV10", "program": "our DFT code", "energy_above_hull_meV_per_atom": 15, "magnetic_order": "antiferromagnetic"}, "notes_on_the_results": {"notes": ["The remaining notes are on the crystal's structure and ground state.", "The ground state's moments on plutonium are the spins alone, without the orbital moments that spin–orbit coupling brings. The real moments on plutonium, and their order, may be quite different, or they may vanish."]}, "run_times": {"this_property": ["Our DFT code, r²SCAN+rVV10 single point with Bader charges (16 atoms, 90 k-points, spin-polarised): 80 s on 16 vCPUs (Intel Xeon)."]}}